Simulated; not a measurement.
{"formula": "GdRhIn", "space_group": "P-62m", "property": "Mössbauer parameters", "of": {"nucleus": "155Gd"}, "method": {"name": "r²SCAN", "program": "dft", "known_error": "In our tests its isomer shifts missed 17 measured ones by 0.02 mm/s on average, of a range of 0.7."}, "notes": ["The parameters are for atoms at rest. Velocities are for the γ ray of 86.5 keV. The coupling is eQVzz, for the ground level's tabulated quadrupole moment Q of +1270 mb (Stone, IAEA, INDC(NDS)-0833, 2021).", "The isomer shift is against a source in SmPd₃, from the density at the nucleus by a straight line that is fitted to the measured shifts of 17 sites. Thirteen of those sites are in closely related silicides, and none is in an oxide. In our tests on three metals, Vzz was 0.4 to 1.6 times the measured one.", "Spin–orbit coupling is left out, which can move the gradients at and beside Gd and In. In our tests it moved some heavy elements' by next to nothing, and Bi's in Bi₂Se₃ by over half.", "The gradients are those of the magnetic state, whose order, uneven filling of the orbitals or slight distortion can give a site a gradient or an asymmetry that the structure's symmetry forbids.", "A range runs over a site's atoms, which the magnetic state makes differ.", "The remaining notes are on the crystal's structure and ground state.", "A real form can lie above another if it is made at high pressure or temperature. DFT can also misrank two forms, as r²SCAN puts rutile above anatase, and hcp Co above bcc.", "r²SCAN can choose the wrong magnetic order in a metal."], "caution": "The crystal's structure or ground state is in some doubt; see the notes after the results.", "values": {"sites": {"Gd": {"isomer_shift_mm_per_s": 0.29, "quadrupole_coupling_mm_per_s": -1.93, "Vzz_1e21_V_per_m2": -4.39, "asymmetry": {"from": 0.28, "to": 0.36}, "Vzz_axis": "along c"}}}, "structure": {"cell": {"a": 7.501, "c": 3.964}, "sites": [["Gd", "3f", 0.4086, 0, 0], ["Rh", "1a", 0, 0, 0], ["Rh", "2d", "1/3", "2/3", 0.5], ["In", "3g", 0.7463, 0, 0.5]], "relaxed_in": "r²SCAN", "starting_structure": "a measured one from the Crystallography Open Database"}, "ground_state": {"method": "r²SCAN", "program": "dft", "energy_above_hull_meV_per_atom": 9, "magnetic_order": "antiferromagnetic", "kind_of_order_is_decided_in_this_method": false}, "notes_on_the_results": {"notes": ["No hyperfine field is given, since in our tests at Eu and Gd its contact part was 3 to 8 times the whole measured field.", "The remaining notes are on the crystal's structure and ground state.", "The crystal lies 9 meV per atom above another structure of this formula, one built by analogy with a form of LuRhIn, in space group Pnma.", "The magnetic order is undecided, since the lowest states are too close to rank with confidence."]}, "run_times": {"this_property": ["r²SCAN single point with electric field gradients, 2 runs (18 atoms, spin-polarised): 2.4 min (240 k-points) and 7.0 min (480 k-points) on 16 vCPUs (AMD EPYC)."]}}